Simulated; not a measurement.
{"material": "amorphous Sn₄₅Zn₂₃W₂₀In₁₂ oxide", "family": "amorphous oxide semiconductors", "design": {"base": "Sn", "second": "W", "second_percent": 20, "third": "In", "third_percent": 12, "fourth": "Zn", "fourth_percent": 23}, "nominal_atomic_percent": {"In": 4.12, "O": 65.64, "Sn": 15.46, "W": 6.87, "Zn": 7.9}, "method": "One cell of this glass, which learned potentials quenched from the melt and DFT then relaxed. One cell's values scatter about the glass's. Springs kept the hot anions from pairing. So fast a quench leaves more disorder than a real glass has, and the composition may really crystallise or unmix. VASP then calculated the cells in r²SCAN+rVV10 at one k-point, without spin. A cell counts as relaxed if no force is over 0.15 eV/Å. A learned potential proposes how the ions follow a strain or a field, and directions in which it slides are pinned. That can leave one cell's modulus a fifth too high. The moduli are Voigt's averages, an upper bound. Neighbours are counted within 1.32 times the cation's usual distance to its three nearest anions, and their means are over the cations. The mean bond length averages each kind of bond's median. The formation energy is from the elements' crystals and molecules, whose runs had their own cutoff and k-meshes, with no correction. The electrons' responses are plain r²SCAN's. ε∞ is from our DFT code, by perturbation theory on a 3×3×3 mesh, with the cells as VASP had relaxed them. The ions' part of κ is VASP's, with Born charges from a finite field at one k-point. The spectrum is VASP's, of independent electrons on a 3×3×3 mesh, with the empty bands raised by HSE06's shift. Tauc's line is fitted where α is 30,000 to 200,000 per cm, and no gap is given where it ends well below the cells' lowest transitions. The index is at 633 nm, from our DFT code's ε∞, with that spectrum's dispersion.", "check_against_measurements": {"summary": "Against measurements on dense films and bulk glasses of oxides and oxynitrides, this method's mean error, and its root-mean-square error in a change, were: density 1% low and 5% (45 cases); Young's modulus 18% low and 21% (29 cases); index 1% high and 3% (34 cases); dielectric constant κ 3% low and 37% (76 cases); Tauc gap 13% low and 23% (31 cases, and 1 with no value). Over amorphous materials of all sorts, they were 1% high and 2% for 50 bond lengths, and 1% high and 13% for 53 coordination numbers. No formation energy or thermal conductivity was compared. Those cases had ε∞ from VASP's finite field at one k-point, so the index and κ with our DFT code's ε∞ haven't been compared with measurements.", "properties": {"density": {"bar": "met", "least_change_taken_as_resolved": "12%"}, "Young's modulus": {"bar": "missed, with an error in a change of 21% (23% among films), against a bar of 11% and 64% for predicting no change", "least_change_taken_as_resolved": "26%"}, "refractive index": {"bar": "missed, with an error in a change of 4.1% among films, against a bar of 3.5% and 19% for predicting no change", "least_change_taken_as_resolved": "7%"}, "dielectric constant κ": {"bar": "missed, with an error in a change of 37% (45% among films), against a bar of 15% and 90% for predicting no change", "least_change_taken_as_resolved": "57%"}, "mean bond length": {"bar": "missed, with an error in a change of 2.7% among films, against a bar of 2% and 22% for predicting no change", "least_change_taken_as_resolved": "4%"}, "mean coordination number": {"bar": "missed, with an error in a change of 13% (15% among films), against a bar of 10% and 69% for predicting no change", "least_change_taken_as_resolved": "17%"}}}, "atoms_in_the_cell": {"In": 4, "O": 65, "Sn": 15, "W": 7, "Zn": 8}, "density_g_per_cm3": 6.4, "youngs_modulus_gpa": 86.084, "mean_coordination": 5.206, "mean_bond_length_angstrom": 2.012, "formation_energy_ev_per_atom": -1.844, "static_dielectric_constant": 14.079, "refractive_index": 2.055, "tauc_gap_ev": 3.181, "bulk_modulus_gpa": 66.119, "shear_modulus_gpa": 33.548, "electronic_dielectric_constant": 4.035, "hse06_gap_between_levels_at_gamma_ev": 2.748, "failures": [], "structure_from_the_learned_potential": {"cubic_cell_side_angstrom": 11.128, "positions_angstrom": {"In": [[2.657, 6.882, 4.278], [10.109, 7.639, 7.966], [8.396, 9.943, 4.895], [4.957, 5.042, 10.337]], "O": [[8.364, 2.615, 1.876], [6.697, 8.613, 5.207], [8.482, 0.193, 3.121], [1.414, 6.665, 6.015], [4.311, 10.125, 5.105], [2.547, 7.444, 8.761], [3.842, 7.107, 2.546], [5.713, 4.366, 8.431], [10.654, 9.486, 1.921], [10.661, 0.739, 0.797], [9.261, 7.394, 6.06], [2.13, 3.034, 5.632], [3.498, 1.462, 7.473], [1.362, 0.598, 2.934], [10.425, 10.242, 4.508], [0.935, 3.261, 8.188], [2.004, 10.68, 10.752], [9.07, 5.237, 4.321], [6.543, 5.422, 6.079], [3.952, 7.473, 6.07], [8.687, 8.098, 3.571], [3.496, 1.259, 4.177], [0.18, 4.596, 5.537], [5.923, 1.028, 1.801], [8.667, 7.095, 9.329], [4.519, 8.935, 10.828], [7.982, 2.592, 5.041], [5.311, 3.013, 10.909], [0.418, 5.655, 11.102], [0.344, 6.992, 3.282], [3.516, 9.647, 7.722], [1.954, 8.786, 4.777], [5.899, 7.655, 7.952], [0.166, 8.15, 10.07], [9.026, 4.084, 7.089], [0.313, 6.059, 8.492], [5.715, 8.996, 2.093], [2.408, 7.709, 0.434], [7.727, 1.456, 10.738], [3.806, 5.113, 4.247], [6.33, 0.424, 4.537], [0.323, 9.07, 7.355], [5.048, 0.359, 10.13], [10.575, 1.737, 6.482], [0.704, 0.568, 8.718], [7.424, 9.831, 9.617], [8.851, 10.32, 6.925], [2.824, 5.142, 10.454], [3.291, 4.95, 7.496], [8.664, 4.26, 10.718], [7.786, 1.95, 8.074], [3.161, 9.837, 2.267], [10.8, 3.438, 1.037], [6.094, 6.658, 10.866], [5.444, 2.776, 6.214], [2.251, 3.733, 2.338], [9.47, 7.014, 1.136], [1.58, 0.05, 5.908], [10.155, 2.042, 9.933], [5.913, 3.405, 3.35], [1.798, 2.268, 10.799], [10.785, 2.324, 3.707], [5.885, 10.843, 7.138], [6.439, 6.253, 3.379], [4.758, 4.948, 1.38]], "Sn": [[1.768, 2.489, 3.779], [2.132, 8.398, 6.905], [1.497, 1.701, 7.037], [5.176, 8.983, 6.647], [7.206, 1.796, 3.349], [7.089, 3.61, 6.966], [1.348, 4.922, 7.156], [9.789, 3.387, 5.204], [10.485, 0.33, 2.881], [7.566, 0.026, 8.169], [7.722, 6.595, 4.964], [6.876, 7.929, 9.649], [4.742, 0.972, 5.826], [1.592, 4.113, 0.534], [2.481, 10.576, 4.171]], "W": [[0.801, 0.816, 10.507], [10.123, 7.901, 2.487], [1.496, 7.019, 10.176], [5.989, 1.423, 0.05], [4.091, 8.575, 1.434], [9.309, 2.792, 0.312], [5.175, 5.009, 3.072]], "Zn": [[10.804, 10.689, 6.393], [9.92, 2.661, 8.121], [5.759, 9.868, 3.733], [4.141, 3.275, 7.683], [3.626, 10.151, 9.58], [10.649, 6.355, 5.065], [9.615, 5.99, 10.607], [4.91, 5.964, 7.091]]}}, "structure_relaxed_by_dft": {"cubic_cell_side_angstrom": 10.971, "positions_angstrom": {"In": [[2.568, 6.74, 4.206], [9.7, 7.814, 7.857], [8.363, 9.596, 4.91], [4.857, 4.946, 10.217]], "O": [[8.193, 2.569, 1.807], [6.579, 8.426, 5.095], [8.343, 0.115, 3.118], [1.28, 6.668, 5.989], [4.269, 9.948, 4.999], [2.362, 7.292, 8.515], [3.91, 6.952, 2.545], [5.623, 4.336, 8.342], [10.486, 9.266, 1.836], [10.442, 0.754, 0.818], [9.064, 7.397, 5.884], [2.159, 2.941, 5.555], [3.478, 1.421, 7.447], [1.359, 0.532, 2.794], [10.324, 10.058, 4.49], [0.886, 3.27, 8.142], [2.027, 10.468, 10.704], [8.977, 5.16, 4.199], [6.417, 5.377, 5.978], [3.841, 7.386, 5.958], [8.545, 7.909, 3.396], [3.511, 1.235, 4.024], [0.226, 4.542, 5.507], [5.854, 0.859, 1.789], [8.345, 7.102, 9.224], [4.706, 8.952, 10.566], [7.858, 2.6, 4.979], [5.653, 3.077, 10.911], [0.463, 5.7, 0.101], [0.347, 6.759, 3.138], [3.456, 9.545, 7.623], [1.857, 8.648, 4.598], [5.749, 7.559, 7.934], [0.225, 8.248, 10.071], [8.908, 4.106, 6.987], [0.012, 6.078, 8.528], [5.881, 8.776, 2.007], [2.621, 7.6, 0.339], [7.757, 1.263, 10.546], [3.725, 4.999, 4.274], [6.25, 0.414, 4.534], [0.256, 9.048, 7.307], [4.933, 0.579, 9.899], [10.429, 1.698, 6.428], [0.871, 0.524, 8.616], [7.3, 9.771, 9.647], [8.713, 10.023, 6.999], [2.738, 5.017, 10.17], [3.178, 4.913, 7.374], [8.595, 4.095, 10.384], [7.691, 1.968, 7.957], [3.338, 9.599, 2.181], [10.67, 3.415, 1.002], [5.725, 6.671, 10.957], [5.343, 2.765, 6.115], [2.146, 3.77, 2.386], [9.24, 6.794, 0.945], [1.65, 0.027, 5.803], [10.107, 1.906, 9.762], [5.745, 3.283, 3.244], [1.854, 2.191, 10.751], [10.635, 2.235, 3.668], [5.818, 10.681, 7.086], [6.358, 6.044, 3.192], [4.395, 4.739, 1.339]], "Sn": [[1.764, 2.408, 3.723], [2.036, 8.424, 6.743], [1.504, 1.696, 6.977], [5.104, 8.842, 6.554], [7.102, 1.741, 3.321], [6.979, 3.592, 6.864], [1.222, 5.003, 7.22], [9.674, 3.364, 5.118], [10.32, 0.248, 2.838], [7.457, 0.06, 8.165], [7.568, 6.47, 4.786], [6.558, 7.943, 9.709], [4.654, 0.952, 5.76], [1.602, 4.087, 0.542], [2.51, 10.392, 4.008]], "W": [[0.829, 0.764, 10.41], [9.957, 7.64, 2.297], [1.452, 7.014, 10.054], [6.02, 1.375, 0.073], [4.266, 8.336, 1.326], [9.213, 2.678, 0.281], [4.989, 4.887, 2.99]], "Zn": [[10.638, 10.647, 6.337], [9.772, 2.696, 8.046], [5.75, 9.758, 3.603], [4.037, 3.263, 7.562], [3.592, 10.146, 9.432], [10.5, 6.308, 4.997], [9.524, 5.832, 10.168], [4.792, 5.915, 7.015]]}}, "run_times": ["r²SCAN response to a field in our DFT code, 4 runs (99 to 102 atoms): 30 to 32 s each on one H100."]}